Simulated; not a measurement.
{"formula": "Cs2AmO2Cl4", "space_group": "C2/m", "property": "effective masses", "method": {"name": "r²SCAN+rVV10 without spin–orbit coupling or phonons, as the bare bands' conductivity masses, averaged over each edge's carriers at 300 K", "program": "The DFT code and BoltzTraP2 26.3.1", "known_error": "We have no test on magnets or on bands as narrow as its electrons', whose masses depend strongly on the functional, and whose real carriers often hop as small polarons."}, "notes": ["A carrier's mass is the harmonic mean over directions.", "The distance to the next band is the least at one k-point, among the states within 0.1 eV of the edge.", "A density-of-states mass is that of one band with both spins which would hold as many carriers.", "The moments are held in their order, which a real crystal may have lost at 300 K. Another order, even of nearly the same energy, can halve or double a heavy mass.", "Values are capped at 50 mₑ. A heavier mass is only rough, and the interpolation's noise can make it far too light.", "In reality an actinide's 5f bands are much changed by spin–orbit coupling and by correlation, which are left out, so the figures for any edge that is made of them are only a rough guide.", "Coordinates of k are in the reciprocal axes of the conventional cell.", "The remaining notes are on the crystal's structure and ground state.", "Nearly all the compounds of Am from which the hull is built are copies of like elements' compounds, so a missing competing phase is likelier than usual.", "A partly filled 5f shell has several states in r²SCAN, and a calculation can end in one that is up to 0.1 eV per atom above the lowest, with another gap and another ranking of the magnetic orders. In our tests against measurement, r²SCAN bound trivalent americium too weakly, by about 0.8 eV for each Am atom, and tetravalent by 0.4. So it can make americium divalent where it really isn't.", "r²SCAN puts the filled 5f levels of americium too high and the empty ones too low, so the real gap may be much wider than r²SCAN's, as it was by 1.5 to 2 eV in our tests of three dioxides.", "r²SCAN+rVV10 can choose the wrong magnetic order, or give one to a crystal that really has none."], "caution": "Some of these results are doubtful; see the notes after them.", "values": {"electron_mass_mₑ": "over 50", "electron_masses_by_direction_mₑ": {"at 13° from a": 50, "along b": "over 50", "at 13° from the normal to the ab plane": "over 50"}, "electron_density_of_states_mass_mₑ": 13, "effective_density_of_conduction_states_at_300_K_per_cm3": 1.2e+21, "conduction_bottom_at": "zone-boundary point k = (0, 0, 0.5)", "distance_to_the_next_conduction_band_of_its_spin_eV": 0.78, "distance_to_the_conduction_bottom_of_the_other_spin_eV": 0.89, "hole_mass_mₑ": 2.7, "hole_masses_by_direction_mₑ": {"at 28° from [101]": 1.7, "along b": 3.0, "at 10° from [10−1]": 4.9}, "hole_density_of_states_mass_mₑ": 1.8, "effective_density_of_valence_states_at_300_K_per_cm3": 6.2e+19, "valence_top_at": "zone-boundary point k = (0, 0, 0.5)", "distance_to_the_next_valence_band_of_its_spin_eV": 0.04, "distance_to_the_valence_top_of_the_other_spin_eV": 0.3}, "structure": {"cell": {"a": 11.661, "b": 7.749, "c": 5.702, "beta": 98.42}, "sites": [["Cs", "4i", 0.3385, 0, 0.6877], ["Am", "2a", 0, 0, 0], ["O", "4i", 0.1151, 0, 0.2293], ["Cl", "8j", 0.1016, 0.2538, 0.7923]], "relaxed_in": "r²SCAN+rVV10", "starting_structure": "a guess, made by putting other elements into another crystal's structure, with its cell estimated from like compounds, by learned potentials and a fit to DFT's volumes"}, "ground_state": {"method": "r²SCAN+rVV10", "program": "dft", "energy_above_hull_meV_per_atom": 1, "magnetic_order": "ferromagnetic", "kind_of_order_is_decided_in_this_method": false}, "notes_on_the_results": {"notes": ["Electrons, whose edge lies at the zone-boundary point k = (0, 0, 0.5): 49.8 mₑ at 13° from a, 61 along b and 150 at 13° from the normal to the ab plane, with a harmonic mean of 69. Their density-of-states mass, that of one band with both spins which would hold as many carriers as all their valleys do, is 13.3 mₑ. At the edge's own wavevector, the next band of its spin lies 0.94 eV higher. Among the states within 0.1 eV of the edge, that vertical distance falls to about 0.78 eV. The other spin's edge lies about 0.89 eV higher.", "The gap of these bands, 1.10 eV, is well under HSE06's, 2.25, so their edges may be other states than the real ones, or have other shapes.", "The remaining notes are on the crystal's structure and ground state.", "The ground state's moments on americium are the spins alone, without the orbital moments that spin–orbit coupling brings. The real moments on americium, and their order, may be quite different, or they may vanish.", "The magnetic order is undecided, since the lowest states are too close to rank with confidence.", "The gap depends on the order: in r²SCAN+rVV10 and on the same k-points, another state, with opposed spins and no net moment, has a gap that is 0.12 eV wider."]}, "run_times": {"this_property": ["r²SCAN+rVV10 single point with band energies, 5 runs (9 atoms, 180 k-points, spin-polarised): from 29 s (bands at 85 k-points) to 87 s (bands at 320 k-points) on 16 vCPUs (Intel Xeon), summing to 4.7 min.", "BoltzTraP2, band interpolation and Boltzmann transport (9 atoms, 8 bands, 412 irreducible k-points): 7 s on 4 vCPUs (AMD EPYC).", "Together these used 76 vCPU-minutes."]}}